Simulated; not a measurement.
{"formula": "LaPS4", "space_group": "P2_1/m", "property": "orbital make-up of the electronic states", "method": {"name": "r²SCAN+rVV10, with Löwdin's projections of the states", "program": "our DFT code", "known_error": "In our tests on 61 crystals, our DFT code and VASP agreed within 0.05 eV on a centre and 1 point on a share nine times in ten, but another choice of orbitals often changes a share by 10 to 60% of itself, and typically moves a centre by 0.1 eV, or by 0.3 for an early metal's d and 0.7 for a metal's p."}, "notes": ["Our DFT code projects the states on free atoms' orbitals, made orthogonal by Löwdin's method, and our own script averages over energy, so counts and shares are approximate.", "A shell's centre is the mean energy of the middle 80% of its filled states, over all its element's atoms, and its marks are the means around their 10% and 90% points. Its count includes its share of the bonds, so a formally empty shell has one too.", "Energies are from the valence-band top, and states are counted down to −12 eV, or −17 for La 5d, P 3p and S 3p. A shell may have gaps between its marks, so its centre is a mean and needn't be a level. Weight in a distant band can pull a mark far out, and the centre too.", "The shares of the highest filled and the lowest empty state are means over any states that are degenerate with them. Those within 0.3 eV can differ, since a flatter band nearby can outweigh that state.", "The rest of the states lies in shells that aren't named, such as most elements' outer s, or in no orbital, as between the atoms. Most metals' empty p shells aren't projected on, so their neighbours' counts and shares take in part of that weight.", "The d shell of La is wide enough to take in part of the neighbours' states, so its weight in the filled states can be too high.", "The f shell of La is empty in the free atom, so its count is mixed in from other states, and its weight in the filled states depends much on the projection.", "r²SCAN puts the empty f levels of La too low, so their share of the lowest empty states can be too high.", "The remaining notes are on the crystal's structure and ground state.", "The gap in r²SCAN+rVV10 is typically 20 to 30% too narrow, by our tests."], "caution": "The crystal's structure or ground state is in some doubt; see the notes after the results.", "values": {"filled_shells": {"La 5d": {"electrons_per_atom": 1.7, "centre_eV": null, "lower_mark_eV": null, "upper_mark_eV": -1.2}, "La 4f": {"electrons_per_atom": 0.2, "centre_eV": -1.66, "lower_mark_eV": -4.2, "upper_mark_eV": -0.6}, "P 3p": {"electrons_per_atom": 2.8, "centre_eV": null, "lower_mark_eV": null, "upper_mark_eV": -4.2}, "S 3p": {"electrons_per_atom": 4.6, "centre_eV": -2.46, "lower_mark_eV": -6.1, "upper_mark_eV": -0.7}}, "shares_within_0.3_eV_of_the_valence_band_top_percent": {"S 3p": 95, "La 5d": 2, "La 4f": 1, "the rest": 1}, "shares_within_0.3_eV_of_the_conduction_band_bottom_percent": {"S 3p": 28, "La 5d": 26, "La 4f": 14, "P 3p": 2, "the rest": 29}, "shares_of_the_highest_filled_state_percent": {"S 3p": 97, "La 4f": 2, "the rest": 1}, "shares_of_the_lowest_empty_state_percent": {"S 3p": 29, "La 5d": 29, "La 4f": 11, "P 3p": 2, "the rest": 30}}, "structure": {"cell": {"a": 5.755, "b": 8.884, "c": 5.893, "beta": 100.14}, "sites": [["La", "2e", 0.1273, 0.25, 0.1904], ["P", "2e", 0.6116, 0.25, 0.6927], ["S", "2e", 0.2583, 0.25, 0.6953], ["S", "2e", 0.6497, 0.25, 0.3577], ["S", "4f", 0.2252, 0.5731, 0.1209]], "relaxed_in": "r²SCAN+rVV10", "starting_structure": "a calculated one from the Alexandria database"}, "ground_state": {"method": "r²SCAN+rVV10", "program": "our DFT code", "energy_above_hull_meV_per_atom": 76, "magnetic_order": "none"}, "notes_on_the_results": {"notes": ["Part of La 5d lies far down, among the s bands, which pull its lower mark down to −11.7 eV, and can pull its centre too, which comes out at −3.60 eV, so neither is given as a value.", "Part of P 3p lies far down, among the s bands, which pull its lower mark down to −12.9 eV, and can pull its centre too, which comes out at −7.81 eV, so neither is given as a value.", "The remaining notes are on the crystal's structure and ground state.", "The crystal lies 76 meV per atom above another structure of this formula, one from the Materials Project in space group I4_1/acd."]}, "run_times": {"this_property": ["Our DFT code, r²SCAN+rVV10 single point with density of states (12 atoms, 75 k-points, 700-point k-mesh for the density of states): 43 s on 16 vCPUs (Intel Xeon)."]}}